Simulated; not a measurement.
{"material": "amorphous Be₀.₇Si₀.₃O₁.₃ on monolayer WS₂", "family": "amorphous insulators on monolayer channels", "design": {"channel": "WS2", "host": "Be", "guest": "Si", "share": 0.3, "nitrogen": 0}, "what": "band alignment of amorphous Be₀.₇Si₀.₃O₁.₃ and monolayer WS₂, as the mean of 16 stacks", "method": "A stack is periodic, with one perfect trigonal prismatic sheet of 12 formula units between the two faces of a film of the insulator. The film was melted and quenched alone by the learned potential PET-MAD, with every mass set to 25 u, and four hydrogens on each face, which extra anions balance (two H₂O in an oxide). Restraints kept it within 21 Å, the anions apart, and each hydrogen on an anion near its face. That potential, with D3's dispersion, laid the sheet on the film and set the stack's height. Then r²SCAN+rVV10 relaxed its atoms for up to about eight steps at Γ, and r²SCAN at one other k-point lined up the sheet and the film's middle by the potentials at their atoms. The insulator's edges are medians over 6 cells of the glass alone, which PET-MAD quenched and r²SCAN relaxed. They are from PBE0 with 1/ε∞ of exact exchange, in one snapshot of PET-MAD's zero-point and 300 K vibrations. The sheet is cut from the 2H crystal, as r²SCAN+rVV10 relaxes that. Its edges are the free sheet's in HSE06, each moved as spin–orbit coupling moves r²SCAN's. The code is our DFT code, but for the crystal, the spin–orbit shifts and the glass's ε∞, which are VASP's. The optical permittivity is from r²SCAN in VASP.", "check_against_measurements": {"summary": "This method failed its check, against 20 barriers for holes by photoemission on MoS₂ and WS₂ of one or more layers. A change of insulator was 1.31 eV off (root mean square), where 0.5 was allowed and predicting no change gives 1.28. The values were 1.0 eV off, and the worst, one each of TiO₂ and ZnO, 2.5 eV. Three changes of channel on silica were 0.95 eV off, against 0.57. Six conduction edges by internal photoemission were from 0.4 eV too low to 1.4 eV too high. These figures are from before hydrogen was tethered to the anions in the melt. The channel's gap, which the barrier for electrons subtracts, is unchecked, as are the density, the permittivity and the bonds.", "properties": {}}, "caveats": ["The barriers rest on the dipoles of the film's faces, which the potential and the assumed amount of hydrogen set, and the standard errors leave that out. The potential feels no long-range field, and nothing keeps a film unpolarised. So a stack's barriers are for the film's middle, between faces whose own can differ by 2 eV. An insulator that is grown on a sheet may meet it quite differently, and its screening of the sheet's gap isn't included.", "A stack has a gap if r²SCAN gives it over 0.3 eV at its one k-point. The others are averaged in, and the mean is unsound if they are the majority.", "By our own rule, a cell is partly crystallised if its cations' strongest Bragg peak is over half a perfect crystal's. Glassy ones have 0.15 to 0.4 of it, and some lie between.", "The hybrid's gaps of these glasses can miss those of real films by about 2 eV either way. Silica's is 9.9 eV against a measured 8.9 (Afanas'ev and Stesmans, 2000).", "The quick quench leaves defects in some films, such as molecules of water, or silicon with under four anions."], "percent_of_stacks_with_a_gap": 100.0, "channel_gap_ev": 2.09, "values": {"electron_barrier_ev": 2.734, "hole_barrier_ev": 3.732, "insulator_gap_ev": 8.556, "density_g_cm3": 2.296, "optical_permittivity": 2.392}, "standard_errors_of_sampling": {"electron_barrier_ev": 0.142, "hole_barrier_ev": 0.145, "insulator_gap_ev": 0.112, "density_g_cm3": 0.021, "optical_permittivity": 0.011}, "standard_deviation_between_stacks_ev": 0.508, "with_the_glass_edges_from": {"r2scan": {"electron_barrier_ev": 1.817, "hole_barrier_ev": 1.491}, "hse06": {"electron_barrier_ev": 2.059, "hole_barrier_ev": 2.362}, "dielectric_dependent_pbe0_at_rest": {"electron_barrier_ev": 2.926, "hole_barrier_ev": 3.918}}, "partly_crystallised_but_counted_with_the_rest": {"stacks": "0 of 16", "cells_of_the_glass": "0 of 6"}, "estimate_for_four_sheets": {"how": "No such stack was calculated. Four free sheets' edges are placed by the potentials at their outermost sheet's atoms, in the monolayer's line-up. They are from a 6×6 k-mesh, which can widen the gap by about 0.1 eV.", "electron_barrier_ev": 2.769, "hole_barrier_ev": 4.113, "channel_gap_ev": 1.674}, "definitions": "The barrier for holes is the channel's valence edge less the insulator's, and that for electrons is the insulator's conduction edge less the channel's. By our own rule, the glass's valence edge passes over one filled level for every 20 anions, which in oxides usually puts it 0.2 to 0.7 eV under the highest, and with nitrogen can put it further. Its conduction edge passes over up to as many empty levels that are spread over fewer than ten atoms.", "run_times": ["r²SCAN and HSE06 on the channel in our DFT code, 2 runs (3 to 12 atoms): 22 to 28 s each on 16 vCPUs (AMD EPYC, Intel Xeon).", "melt, quench and vibrations of the glass with PET-MAD, 6 runs (138 atoms): 3,272 to 3,628 s each on 4 vCPUs (AMD EPYC).", "r²SCAN relaxation of the glass in our DFT code, 6 runs (138 atoms): 117 to 315 s each on 16 vCPUs (AMD EPYC).", "levels of the glass in our DFT code, once with HSE06 and twice with dielectric-dependent PBE0, 6 runs (138 atoms): 166 to 280 s each on 16 vCPUs (AMD EPYC, Intel Xeon).", "melt and quench of the film with PET-MAD, 16 runs (159 atoms): 1,668 to 4,202 s each on 4 vCPUs (AMD EPYC, Intel Xeon).", "relaxation of the sheet on the film with PET-MAD and D3, 16 runs (195 atoms): 290 to 954 s each on 4 vCPUs (AMD EPYC, Intel Xeon).", "r²SCAN+rVV10 relaxation of the stack in our DFT code, 16 runs (195 atoms): 58 to 148 s each on 16 vCPUs (AMD EPYC, Intel Xeon)."]}